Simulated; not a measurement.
{"formula": "CaHfSb2", "space_group": "R-3m", "property": "plasma frequency and Fermi velocity", "method": {"name": "r²SCAN+rVV10", "program": "The DFT code and BoltzTraP2 26.3.1", "known_error": "In our tests on 28 metals, its plasma frequencies missed the measured ones by 13% in the median and were mostly too high, most of all in the magnets Fe and FeSn, at 1.7 and 2.6 times the measured."}, "notes": ["BoltzTraP2 interpolated the bands from 213 irreducible k-points. The sums over the Fermi surface are at 300 K, without spin–orbit coupling. The plasma frequency is Drude's, unscreened. All electrons are taken to have one mean free path λ, which isn't calculated. Correlations that make electrons heavier are left out."], "structure": {"cell": {"a": 4.191, "c": 21.771}, "sites": [["Ca", "3a", 0, 0, 0], ["Hf", "3b", 0, 0, 0.5], ["Sb", "6c", 0, 0, 0.2418]], "relaxed_in": "r²SCAN+rVV10", "starting_structure": "a calculated one from the Alexandria database"}, "values": {"plasma_frequency_eV": 2.55, "rms_fermi_velocity_1e5_m_per_s": 6.23, "resistivity_times_mean_free_path_1e-16_ohm_m2": 48.6, "lowest_plasma_frequency_eV": 2.08, "highest_plasma_frequency_eV": 2.76, "resistivity_times_mean_free_path_along_best_axis_1e-16_ohm_m2": 41.9, "resistivity_times_mean_free_path_along_worst_axis_1e-16_ohm_m2": 71.2}, "ground_state": {"method": "r²SCAN+rVV10", "program": "dft", "energy_above_hull_meV_per_atom": 0, "magnetic_order": "none"}, "notes_on_the_results": {"notes": ["The plasma frequency is 2.76 eV in the ab plane and 2.08 along c, with a root mean square of 2.55. On their own k-mesh, these sums have 0.18 states per eV and atom at the Fermi level.", "The resistivity times λ is 41.9 × 10⁻¹⁶ Ω m² in the ab plane and 71.2 along c, with a harmonic mean of 48.6."]}, "run_times": {"this_property": ["r²SCAN+rVV10 single point with band energies, 2 runs (4 atoms, 500 k-points): 19 s (bands at 98 k-points) and 26 s (bands at 213 k-points) on 4 vCPUs (AMD EPYC).", "r²SCAN+rVV10 single point with band energies (4 atoms, 500 k-points, bands at 320 k-points): 7 s on 16 vCPUs (AMD EPYC).", "BoltzTraP2, band interpolation and Boltzmann transport, 2 runs (4 atoms, 4 bands): 6 s (98 irreducible k-points) and 6 s (213 irreducible k-points) on 4 vCPUs (Intel Xeon).", "Together these used 5.7 vCPU-minutes."]}}